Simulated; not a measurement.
{"formula": "LiCuInF6", "space_group": "P4_2nm", "property": "magnetic ordering temperature, exchange couplings and magnons", "method": {"name": "r²SCAN+U (U = 3 eV on Cu) fit to collinear orders' energies, with a classical Monte Carlo", "program": "The DFT code and UppASD 6.0.2", "known_error": "Our tests had too few crystals with such spins to give its error."}, "notes": ["The couplings are from the energies of collinear orders, with the relaxed crystal held. 12 runs were made, in cells of up to 36 atoms. The k-meshes have 24 to 75 points.", "The Curie–Weiss temperature is much rougher than an ordering temperature, and can have the wrong sign where couplings compete.", "With the same couplings, quantum spins S would have mean-field and Curie–Weiss temperatures (S + 1)/S times as large as these classical ones.", "With a U the couplings and magnons may still be too strong. Classical spins order too low, which can hide that in the temperature.", "The remaining notes are on the crystal's structure and ground state.", "In our tests on five chlorides and bromides, the gap in r²SCAN with a U was up to 1.5 eV too narrow. We have tested no fluoride, whose gap may be several eV too narrow.", "r²SCAN+U can choose the wrong magnetic order, or give one to a crystal that really has none."], "caution": "Some of these results are doubtful; see the notes after them.", "values": {"neel_temperature_K": null}, "structure": {"cell": {"a": 4.686, "c": 9.632}, "sites": [["Li", "2a", 0, 0, 0], ["Cu", "2a", 0, 0, 0.3285], ["In", "2a", 0, 0, 0.6601], ["F", "4c", 0.1917, 0.1917, 0.1598], ["F", "4c", 0.2025, 0.2025, 0.4941], ["F", "4c", 0.2095, 0.2095, 0.8266]], "relaxed_in": "r²SCAN+U (U = 3 eV on Cu)", "starting_structure": "a calculated one from the Alexandria database"}, "ground_state": {"method": "r²SCAN+U", "program": "dft", "energy_above_hull_meV_per_atom": 20, "magnetic_order": "antiferromagnetic"}, "notes_on_the_results": {"notes": ["Without a U, this fit gave KCuF₃ five times its measured temperature, so with spins on Cu none of the figures below is given as a value.", "They are fitted to E = −Σ J e·e over pairs of unit vectors, so a positive J favours parallel spins. There are 4 couplings, out to 6.6 Å, which take in those of longer bonds. The fit has no separate term for one bond within that reach, at 6.63 Å, so its coupling is either missing or taken in by others. The fit misses the energies by 0.00 meV per spin, where those energies span 1.1 meV per spin. The spins are Cu 1.0 μB, by the orders' net moments.", "The chief couplings in meV, each with the first atom's number of such neighbours and how their spins lie: Cu–Cu −0.02 (4 at 4.69 Å, half opposed), +0.01 (4 at 5.85 Å, half opposed), 0.00 (4 at 5.85 Å, half opposed), −0.52 (2 at 6.63 Å, opposed).", "All of one atom's couplings add up to: Cu +1.04 meV. In such a sum each counts as positive where it favours this order. In the model, parallel spins lie 1.1 meV per spin above this order, with the structure held.", "This order isn't quite stable in the model, but cooling it in UppASD finds nothing that is lower by a thousandth of its energy.", "In a classical Monte Carlo (UppASD) it orders at 0.39 K, against 4.0 K in mean field. In one direction its order has next to no stiffness, since its layers or chains are hardly coupled or since couplings cancel, and a lone layer or chain of such spins never quite orders. So the Monte Carlo's figure is only an estimate: the temperature at which the order spreads across the finite sample that was simulated, or across one of its layers. Whether and where the real crystal orders would depend on its anisotropy and on quantum fluctuations, which are left out. The Curie–Weiss temperature is −4.1 K for these classical spins.", "Magnons, by UppASD's linear spin-wave theory without anisotropy: their band is 2.2 meV wide, and long waves travel at 1.5 km/s in the fastest direction. The long waves' speed in the slowest direction couldn't be settled."]}, "run_times": {"this_property": ["r²SCAN+U single point, 4 runs (36 atoms, spin-polarised): from 12 s (36 k-points) to 27 s (24 k-points) on 16 vCPUs, summing to 78 s.", "r²SCAN+U single point, 8 runs (spin-polarised): from 27 s (18 atoms, 75 k-points) to 73 s (36 atoms, 36 k-points) on 4 vCPUs (Intel Xeon), summing to 7.0 min.", "UppASD, classical Heisenberg Monte Carlo temperature scan with the model's ground state and spin waves (4 spins and 28 couplings per cell, supercells of some thousands of spins): 33 s on 16 vCPUs (AMD EPYC).", "Together these used 58 vCPU-minutes."]}}